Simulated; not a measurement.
{"formula": "Pd9Au2Sb", "space_group": "P4/mmm", "property": "electric field gradients and quadrupole couplings", "method": {"name": "r²SCAN", "program": "our DFT code", "known_error": "These runs use's own PAW data, which differ from the ground state's."}, "notes": ["The gradients are for atoms at rest. Vzz is the tensor's principal value of largest size. A coupling is the size of eQVzz/h, for the isotope's tabulated quadrupole moment Q (Stone, IAEA, INDC(NDS)-0833, 2021). A site's number counts its element's sites in the structure's order.", "Spin–orbit coupling is left out, which can move the gradients at and beside Au and Sb. In our tests it moved some heavy elements' by next to nothing, and Bi's in Bi₂Se₃ by over half."], "caution": "Some of these results are doubtful; see the notes after them.", "structure": {"cell": {"a": 4.04, "c": 11.568}, "sites": [["Pd", "1a", 0, 0, 0], ["Pd", "2e", 0, 0.5, 0.5], ["Pd", "2g", 0, 0, 0.3328], ["Pd", "4i", 0, 0.5, 0.1652], ["Au", "2h", 0.5, 0.5, 0.335], ["Sb", "1c", 0.5, 0.5, 0]], "relaxed_in": "r²SCAN", "starting_structure": "a calculated one from the Alexandria database"}, "values": {"sites": {"Pd1": {"Vzz_1e21_V_per_m2": -6.92, "asymmetry": 0.0, "isotope": "105Pd", "quadrupole_coupling_size_MHz": 110, "highest_NQR_line_MHz": 33.1}, "Pd2": {"Vzz_1e21_V_per_m2": 1.61, "asymmetry": 0.74, "isotope": "105Pd", "quadrupole_coupling_size_MHz": 25.6, "highest_NQR_line_MHz": 7.08}, "Pd3": {"Vzz_1e21_V_per_m2": 3.04, "asymmetry": 0.0, "isotope": "105Pd", "quadrupole_coupling_size_MHz": 48.6, "highest_NQR_line_MHz": 14.6}, "Pd4": {"Vzz_1e21_V_per_m2": -4.66, "asymmetry": 0.44, "isotope": "105Pd", "quadrupole_coupling_size_MHz": 74.4, "highest_NQR_line_MHz": 21.5}, "Au": {"Vzz_1e21_V_per_m2": 1.9, "asymmetry": 0.0, "Vzz_axis": "along c", "isotope": "197Au", "quadrupole_coupling_size_MHz": 25.2, "highest_NQR_line_MHz": 12.6}, "Sb": {"Vzz_1e21_V_per_m2": -4.24, "asymmetry": 0.0, "isotope": "121Sb", "quadrupole_coupling_size_MHz": 55.7, "highest_NQR_line_MHz": 16.7}}}, "ground_state": {"method": "r²SCAN", "program": "our DFT code", "energy_above_hull_meV_per_atom": 18, "magnetic_order": "none"}, "notes_on_the_results": {"notes": ["By Löwdin's projections in our DFT code, Au's d orbitals hold 9.70 electrons, and dxy + dx²−y² − (dxz + dyz)/2 − dz² is 0.00, with z along the axis of Vzz. These counts move charge from anions to cations, so they compare only between sites with like neighbours, and to about 0.03 electron. A positive imbalance makes Vzz more positive, but uneven p orbitals, which aren't counted, often outweigh it.", "The gradient at Pd1, Pd2, Pd3 and Pd4 is what is left of large parts that cancel. In our repeats of gradients over 0.3 × 10²¹ V/m² that passed our other checks, our DFT code's and VASP's sizes differed by over a quarter at 3 of 36 sites of Pd.", "The gradient at Au is less sure than the known error says. Those of linear gold(I) were 11 to 38% too small, and those of square-planar gold(III) up to 1.9 mm/s off, most of all where the measured one is near zero.", "At Pd1, Pd2, Pd3, Pd4 and Sb, a coarser mesh of k-points may change the gradient by up to a quarter, or by 0.04 × 10²¹ V/m² where it is small."]}, "run_times": {"this_property": ["Our DFT code, r²SCAN single point with electric field gradients (12 atoms, 968 k-points): 42 s on 4 vCPUs (Intel Xeon).", "Our DFT code, r²SCAN single point with electric field gradients on a coarser k-mesh as a check (12 atoms, 432 k-points): 21 s on 4 vCPUs (Intel Xeon).", "Our DFT code, r²SCAN single point (12 atoms, 432 k-points): 27 s on 4 vCPUs (AMD EPYC).", "Together these used 6.0 vCPU-minutes."]}}